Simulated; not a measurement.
{"step": "CH2NH2* → CH2* + NH2*", "face": "C54-TiSi₂(111)", "about": "Part of a network of reactions for the thermal atomic layer deposition of TiSi2 on itself. The slab was cut from the crystal at rev-vdW-DF2's lattice (a = 4.805, b = 8.267, c = 8.541 Å), and is 6.9 Å thick, with its lowest 42% of atoms held and Si outermost. In rev-vdW-DF2 it had the lowest surface energy of 26 endings of 9 low-index faces that aren't polar, each in its smallest cell, at chemical potentials midway between those of the film's equilibria with its two neighbouring solids. In rev-vdW-DF2's tests of this slab with Cl, CO and an adatom, a finer k-mesh than the energies' moved an energy of adsorption by up to 0.01 eV (1.1%), a wider cell (where the site was the same) by 0.006 eV (0.5%), and more held layers by 0.04 eV (3.5%), where the percentages are of those energies' mean size. The film is taken to be this form of the crystal, though it may grow in another, or be amorphous.", "method": "Plane-wave PAW DFT in our DFT code. rev-vdW-DF2 made the structures and vibrations, from starts that learned potentials proposed, and r²SCAN+rVV10, optB88-vdW and RPBE are single points on those structures. optB88-vdW is close kin to rev-vdW-DF2, so their agreement shows little, and RPBE has no dispersion, so it binds large fragments too weakly. A star marks what is adsorbed. Each fragment is alone in its cell on a clean face, where a film that grows is crowded and rough. Energies are electronic, with no zero-point energy unless they say so. The slab is Ti24Si48, with its lowest 30 atoms held, in a cell of 1.36 nm² by 22.5 Å, with a dipole correction. Its k-mesh is 2×2 shifted for structures and 3×3 for energies, which are extrapolated from a Gaussian smearing of 0.2 eV. Each energy had a search for lower electronic states. rev-vdW-DF2's also tested for a magnet, and the other methods have spin only where it found one. Wavenumbers are with the slab held still, so by the reduced mass the stretch of a bond to one of its atoms is too low, by up to about half where that atom is much the lighter. Reactants and products are each at their lowest found, and apart, from runs that aren't among those timed here. Atoms count as bonded within 1.22 times the sum of their covalent radii plus 0.1 Å, and hollows of different stacking aren't told apart.", "search": "The learned potential PET-MAD began 18 scans and 40 guesses with the bonds half made, and refined the lowest, which it also tried at 24 other places. Another learned potential climbed from 32 copies of the lowest tops. DFT tried 3 of the lowest paths, and a lower one may exist. Moves between sites and conformers are taken to be faster than the step. One calculator jumped between all these structures, which is the likely cause of any warning on its trajectory's energy.", "known_errors": ["Against 15 barriers of small molecules on Ru, Rh, Ir and NiAl, derived from measurements (three are those of functionals that match molecular beams, one of them RPBE), the mean absolute error was 0.41 eV (46% of the mean size) in rev-vdW-DF2, 0.50 (55%) in r²SCAN+rVV10, 0.35 (39%) in optB88-vdW and 0.16 (18%) in RPBE. On average rev-vdW-DF2 put the 7 from the gas 0.56 eV (77%) too low, the 5 splittings on the surface 0.29 eV (31%) too low and the 3 recombinations 0.28 eV (22%) too high. In rev-vdW-DF2, 29 differences between them of over 0.2 eV (0.87 on average) were 58% off, and 86% had the right sign. So rev-vdW-DF2 missed our pass mark (0.2 eV and 25%, with differences under 50% off and 85% right in sign). RPBE met it. Trends between faces are barely tested. No measured case had a halogen, a precursor or a large ligand, or was on Mo or a silicide.", "A random 162 steps were searched again on PET-MAD alone, about three times as hard and from another seed. In rev-vdW-DF2 its top was over 0.1 eV lower (about 14% of a typical barrier) in 24, and that much higher in 11. Only 10 of the lower ones were converged saddles that lead to the products, and those were at most 0.5 eV lower.", "As a test of the program alone, VASP made r²SCAN+rVV10 single points on the same structures for 1099 steps of smaller fragments without spin. Its barriers differed from our DFT code's by a mean 0.004 eV (0.6% of their mean size), and by at most 0.03."], "outcome": "The top is a saddle that was converged on DFT's forces, with a negative curvature along its mode. DFT relaxations from its two sides gave the structures before and after it. Those could stop at 0.05 eV/Å, so either may be a shelf and no true minimum.", "top_above_the_reactants_eV": {"rev-vdW-DF2": 1.18, "r²SCAN+rVV10": 1.28, "optB88-vdW": 1.19, "RPBE": 1.27, "range": "0.10 eV, 8% of their mean size (0.10 eV without RPBE)"}, "reaction_energy_eV": {"rev-vdW-DF2": -0.57, "r²SCAN+rVV10": -0.63, "optB88-vdW": -0.54, "RPBE": -0.38, "range": "0.25 eV, 47% of their mean size (0.09 eV without RPBE)", "signs": "agree"}, "rates": {"about": "By transition-state theory, at kT/h over the highest in free energy of the top and the two sides, with no tunnelling, diffusion or count of equivalent paths. Where two fragments meet, a constant is per site, and is to be multiplied by both coverages. The adsorbate's atoms vibrate harmonically on a rigid slab, with imaginary modes and those under 50 cm⁻¹ raised to that, which understates the entropy of what is loosely bound.", "°C": [200, 300, 400], "forward": {"rev-vdW-DF2_zero_point_change_to_the_top_eV": -0.14, "rev-vdW-DF2_prefactor_over_the_top_at_300_°C_per_s": "9.2e+12", "log10_rate_constant_per_s": {"rev-vdW-DF2": [1.8, 3.8, 5.3], "r²SCAN+rVV10": [0.8, 3.0, 4.6], "optB88-vdW": [1.7, 3.7, 5.2], "RPBE": [0.8, 3.0, 4.6], "range": [1.0, 0.8, 0.7], "range_without_RPBE": [1.0, 0.8, 0.7]}}, "backward": {"rev-vdW-DF2_zero_point_change_to_the_top_eV": -0.03, "rev-vdW-DF2_prefactor_over_the_top_at_300_°C_per_s": "1.7e+13", "log10_rate_constant_per_s": {"rev-vdW-DF2": [-5.1, -1.8, 0.4], "r²SCAN+rVV10": [-6.8, -3.3, -0.8], "optB88-vdW": [-5.0, -1.7, 0.5], "RPBE": [-4.1, -1.0, 1.2], "range": [2.7, 2.3, 2.0], "range_without_RPBE": [1.8, 1.6, 1.3]}}}, "in_rev-vdW-DF2": {"apart": {"CH2NH2*": "C to 1 Si; N to 1 Ti", "CH2*": "C to 2 Si and 1 Ti; H to 1 Ti", "NH2*": "N to 1 Si and 1 Ti"}, "along_the_path": {"before": {"eV_against_the_top_on_the_structures_mesh": -0.57, "parting_C1–N4_Å": 1.51, "bonded": "C to 1 Si and 1 Ti; N to 1 Si"}, "top": {"eV_against_the_top_on_the_structures_mesh": 0.0, "parting_C1–N4_Å": 1.98, "bonded": "C to 1 Si and 1 Ti; N to 1 Si"}, "after": {"eV_against_the_top_on_the_structures_mesh": -1.46, "parting_C1–N4_Å": 2.9, "bonded": "C to 1 Si and 2 Ti; H to 1 Ti; N to 1 Si"}}, "at_the_top": {"bonds_to_the_slab_Å": {"C1–Si(s)": [1.94], "C1–Ti(s)": [2.27], "N4–Si(s)": [1.83]}, "own_bonds_Å": {"C1–H2": 1.11, "C1–H3": 1.09, "N4–H5": 1.02, "N4–H6": 1.02}, "bader_charge_e": -1.05, "bader_charges_e": {"C1": -0.7, "H2": 0.04, "H3": 0.08, "N4": -1.24, "H5": 0.39, "H6": 0.39}, "work_function_eV": {"clean": 4.68, "with_it": 4.02}, "d_band_centre_of_the_bonded_atoms_when_clean_eV": 1.13, "largest_move_of_a_slab_atom_Å": 0.68, "wavenumbers_cm-1": "480i 110 161 250 434 514 588 610 638 674 823 927 1299 1473 2791 3080 3349 3478", "structure_Å": "C1 0.00 0.00 0.92; H2 0.90 0.60 1.20; H3 -0.88 0.33 1.47; N4 0.50 -1.62 1.94; H5 1.49 -1.54 2.20; H6 -0.11 -1.82 2.73; Ti(s) 1.23 0.37 -0.95; Si(s) -0.05 -1.80 0.20"}}, "run_times": ["a search for a fragment's poses with the learned potential PET-MAD (78 atoms): 188 s on 16 vCPUs (AMD EPYC).", "a search for a step's saddles with the learned potential PET-MAD (78 atoms): 1,261 s on 16 vCPUs (AMD EPYC).", "rev-vdW-DF2 search for a saddle and its ends in our DFT code, with the learned potential PET-MAD choosing the steps (78 atoms): 1,142 s on 16 vCPUs (AMD EPYC).", "rev-vdW-DF2 relaxation of a slab in our DFT code (72 atoms): 25 s on 16 vCPUs (AMD EPYC).", "rev-vdW-DF2 single point on a slab in our DFT code, with a search for lower electronic states, 3 runs (72 to 78 atoms): 15 to 176 s each on 16 vCPUs (AMD EPYC).", "r²SCAN+rVV10 single point on a slab in our DFT code, with a search for lower electronic states, 2 runs (72 to 78 atoms): 68 to 154 s each on 16 vCPUs (AMD EPYC).", "optB88-vdW single point on a slab in our DFT code, with a search for lower electronic states, 2 runs (72 to 78 atoms): 23 to 54 s each on 16 vCPUs (AMD EPYC).", "RPBE single point on a slab in our DFT code, with a search for lower electronic states, 2 runs (72 to 78 atoms): 31 to 35 s each on 16 vCPUs (AMD EPYC).", "searches for saddles and their ends with a learned potential, and not DFT (78 atoms): 21 s on one shared H100.", "rev-vdW-DF2 force constants of an adsorbate by finite differences in our DFT code (78 atoms): 396 s on 16 vCPUs (AMD EPYC)."]}